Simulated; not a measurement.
{"formula": "Zr2TiNi2Pd2As4", "space_group": "Pm", "property": "band gap", "method": {"name": "HSE06, without phonons or spin–orbit coupling", "program": "dft", "known_error": "In our tests HSE06 closed several narrow gaps, of up to 0.3 eV, and an optical one of 0.75 eV. A zero can also be false where the real crystal has a lower symmetry."}, "structure": {"cell": {"a": 6.526, "b": 3.831, "c": 7.31, "beta": 89.83}, "sites": [["Zr", "1a", 0, 0, 0], ["Zr", "1a", 0.4951, 0, 0.1532], ["Ti", "1b", 0.5554, 0.5, 0.5259], ["Ni", "1a", 0.4114, 0, 0.7734], ["Ni", "1a", 0.8906, 0, 0.3819], ["Pd", "1b", 0.1789, 0.5, 0.2739], ["Pd", "1b", 0.671, 0.5, 0.8929], ["As", "1a", 0.2759, 0, 0.4796], ["As", "1a", 0.7923, 0, 0.6855], ["As", "1b", 0.2773, 0.5, 0.9234], ["As", "1b", 0.7859, 0.5, 0.2266]], "relaxed_in": "r²SCAN", "starting_structure": "a calculated one from the Open Quantum Materials Database"}, "values": {"band_gap_eV": 0.0}, "ground_state": {"method": "r²SCAN", "program": "dft", "energy_above_hull_meV_per_atom": 44, "band_gap_eV": 0.0, "magnetic_order": "none"}, "notes_on_the_results": {"notes": ["The valence and conduction bands overlap, by at least 0.35 eV."]}, "run_times": {"this_property": ["HSE06 single point with band energies (11 atoms, 105 k-points, bands at 14 k-points): 77 s on 16 vCPUs (Intel Xeon)."]}}